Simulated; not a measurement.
{"formula": "SeF", "space_group": "P1", "property": "phonon spectrum", "method": {"name": "harmonic phonons by finite displacements in r²SCAN+rVV10", "program": "Our DFT code for the forces and phonopy 4.13 for the interpolation, with our own scripts for the force constants and sums", "known_error": "In our tests of r²SCAN, 11 of 136 crystals with a measured structure had an imaginary mode, and in 7 crystals whose lowest mode was at 20i to 73i cm⁻¹, VASP's lay within 9 cm⁻¹ of it."}, "notes": ["The force constants are from frozen waves at 8 distinct wavevectors, on a superlattice that is at least 9 Å across.", "The LO–TO splitting is from Born charges and ε∞ found by perturbation theory in our DFT code with r²SCAN.", "The optical frequencies at Γ are without the shift of the longitudinal modes.", "The zone's boundary is listed only where a wave doubles the cell.", "A negative frequency is an imaginary one.", "Wavevectors q are in the reciprocal axes of the conventional cell.", "The remaining notes are on the crystal's structure and ground state.", "The gap of a halide in r²SCAN+rVV10 is typically 25 to 35% too narrow, by our tests."], "caution": "Some of these results are doubtful; see the notes after them.", "values": {"has_imaginary_modes": true, "most_imaginary_frequency_cm-1": -16, "most_imaginary_at": "q = (0, 1/2, 1/2)", "highest_frequency_cm-1": 665, "optical_frequencies_at_gamma_cm-1": [31, 43, 57, 66, 75, 84, 95, 121, 140, 190, 234, 247, 255, 290, 326, 335, 379, 521, 550, 598, 644], "highest_longitudinal_frequency_at_gamma_cm-1": 665, "frequencies_at_zone_boundary_cm-1": {"q = (0, 1/2, 1/2)": [-16, 24, 25, 41, 47, 61, 63, 81, 86, 103, 116, 139, 190, 238, 243, 256, 290, 327, 339, 381, 526, 571, 607, 646], "q = (1/2, 1/2, 0)": [-9, 37, 40, 50, 58, 63, 66, 72, 91, 106, 115, 125, 191, 218, 242, 262, 284, 328, 340, 379, 523, 545, 601, 657], "q = (0, 0, 1/2)": [-3, 28, 30, 34, 42, 46, 60, 70, 88, 103, 118, 139, 191, 238, 246, 257, 290, 330, 343, 379, 522, 549, 627, 654], "q = (0, 1/2, 0)": [10, 24, 33, 43, 48, 60, 63, 73, 79, 98, 120, 142, 189, 236, 245, 257, 290, 329, 338, 383, 527, 592, 612, 656], "q = (1/2, 0, 0)": [17, 37, 42, 47, 57, 65, 72, 81, 90, 103, 115, 124, 190, 218, 242, 262, 284, 329, 338, 381, 521, 567, 601, 656], "q = (1/2, 0, 1/2)": [23, 34, 42, 53, 60, 64, 72, 75, 83, 101, 118, 130, 190, 218, 243, 262, 284, 328, 337, 381, 521, 567, 602, 654], "q = (1/2, 1/2, 1/2)": [25, 29, 41, 50, 57, 62, 64, 71, 86, 103, 119, 129, 190, 218, 242, 263, 284, 328, 337, 379, 522, 546, 603, 655]}, "dispersion_cm-1": {"(ζ, 0, 0)": {"ζ = 0": [0, 0, 0, 33, 44, 57, 66, 75, 84, 95, 121, 140, 190, 234, 247, 256, 290, 327, 336, 380, 530, 554, 598, 649], "ζ = 1/8*": [-19, 12, 26, 34, 44, 58, 66, 77, 85, 96, 117, 142, 190, 232, 244, 257, 289, 327, 337, 380, 528, 557, 598, 650], "ζ = 1/6*": [-20, 15, 29, 36, 45, 58, 67, 78, 85, 96, 115, 142, 190, 231, 243, 258, 289, 328, 337, 380, 527, 558, 599, 651], "ζ = 1/4*": [-16, 22, 37, 42, 47, 59, 70, 81, 85, 97, 111, 141, 190, 227, 242, 260, 287, 328, 337, 381, 525, 562, 599, 652], "ζ = 3/8*": [7, 33, 43, 46, 53, 61, 72, 83, 88, 100, 108, 134, 190, 221, 242, 261, 285, 328, 338, 381, 522, 566, 600, 655], "ζ = 1/2": [17, 37, 42, 47, 57, 65, 72, 81, 90, 103, 115, 124, 190, 218, 242, 262, 284, 329, 338, 381, 521, 567, 601, 656]}, "(0, ζ, 0)": {"ζ = 0": [0, 0, 0, 36, 45, 57, 67, 75, 84, 96, 122, 141, 190, 234, 247, 257, 290, 329, 337, 382, 536, 577, 610, 656], "ζ = 1/24*": [-5, 2, 7, 36, 45, 57, 67, 75, 84, 96, 122, 141, 190, 234, 247, 257, 290, 329, 337, 382, 536, 577, 610, 656], "ζ = 1/8*": [5, 7, 15, 36, 45, 56, 67, 76, 83, 96, 121, 141, 190, 234, 247, 257, 290, 329, 337, 382, 534, 579, 610, 656], "ζ = 1/4*": [13, 16, 23, 38, 47, 54, 66, 76, 81, 97, 121, 142, 190, 235, 246, 257, 290, 329, 337, 383, 530, 585, 611, 656], "ζ = 3/8*": [13, 20, 30, 42, 49, 55, 65, 74, 80, 98, 121, 142, 189, 236, 245, 257, 290, 329, 338, 383, 528, 590, 612, 656], "ζ = 1/2": [10, 24, 33, 43, 48, 60, 63, 73, 79, 98, 120, 142, 189, 236, 245, 257, 290, 329, 338, 383, 527, 592, 612, 656]}, "(0, 0, ζ)": {"ζ = 0": [0, 0, 0, 31, 44, 58, 66, 76, 84, 96, 122, 141, 190, 235, 249, 257, 290, 329, 343, 379, 521, 550, 626, 656], "ζ = 1/12*": [-6, 4, 9, 32, 44, 57, 65, 77, 84, 96, 121, 141, 190, 235, 249, 257, 290, 329, 343, 379, 521, 550, 626, 656], "ζ = 1/8*": [-6, 6, 12, 33, 43, 56, 64, 77, 84, 97, 121, 141, 190, 236, 249, 257, 290, 329, 343, 379, 521, 550, 627, 656], "ζ = 1/4*": [-4, 16, 20, 35, 40, 52, 63, 76, 86, 99, 120, 140, 190, 236, 248, 257, 290, 330, 343, 379, 521, 550, 627, 655], "ζ = 3/8*": [-3, 24, 28, 35, 40, 48, 61, 72, 88, 102, 119, 139, 191, 237, 247, 257, 290, 330, 343, 379, 522, 549, 627, 654], "ζ = 1/2": [-3, 28, 30, 34, 42, 46, 60, 70, 88, 103, 118, 139, 191, 238, 246, 257, 290, 330, 343, 379, 522, 549, 627, 654]}}, "density_of_states": {"bin_width_cm-1": 40, "percent_of_modes": [10, 20, 13, 4, 4, 4, 8, 4, 8, 4, 0, 0, 1, 5, 2, 4, 4], "percent_imaginary": 2.6}, "mean_frequency_cm-1": null, "zero_point_energy_meV_per_atom": null, "vibrational_entropy_J_per_K_mol_atoms": null, "isochoric_heat_capacity_J_per_K_mol_atoms": null}, "structure": {"cell": {"a": 4.872, "b": 6.812, "c": 6.392, "alpha": 72.24, "beta": 69.68, "gamma": 62.63}, "sites": [["Se", "1a", 0, 0, 0], ["Se", "1a", -0.0669, 0.7393, 0.4885], ["Se", "1a", 0.1145, 0.1877, 0.1968], ["Se", "1a", 0.5137, 0.2812, 0.929], ["F", "1a", -0.136, 0.6499, 0.7812], ["F", "1a", 0.181, 0.4471, 0.464], ["F", "1a", 0.6361, 0.6831, 0.4633], ["F", "1a", 0.6238, 0.0069, 0.5486]], "relaxed_in": "r²SCAN+rVV10", "starting_structure": "a calculated one from the Alexandria database"}, "ground_state": {"method": "r²SCAN+rVV10", "program": "our DFT code", "energy_above_hull_meV_per_atom": 60, "magnetic_order": "none"}, "notes_on_the_results": {"notes": ["There are imaginary modes at 3 of the 8 wavevectors that were calculated. The lowest calculated mode is 16i cm⁻¹ at q = (0, 1/2, 1/2). It has 74% of its kinetic energy on Se and 26% on F. F moves furthest. So the crystal would probably distort at 0 K, unless zero-point motion prevents it. Heat can make such a structure stable, which harmonic phonons can't show. The interpolation between the waves goes down to 27i cm⁻¹, which may be its own error.", "The sums over the modes don't count as values, since they need every mode to be real. With every imaginary mode, which is 2.6% of all, taken as a real one of the same size, the sums over the zone give a mean frequency of 225 cm⁻¹, a zero-point energy of 41.9 meV per atom, and at 298 K an entropy of 36.4 and a heat capacity of 21.7 J/(K·mol of atoms). The lowest gap in the spectrum runs from 144 to 189 cm⁻¹.", "The dispersion's lines are in the reciprocal axes of the conventional cell, and run from Γ up to the wave that doubles the primitive cell. A point with * is interpolated, which is least sure for the lowest branches, and can make a real mode imaginary. At ζ = 0 the longitudinal modes have their shift for that direction. On a superlattice under 10 Å across, a low mode with * can be off by half or more, as one was in our test of HfVGe. A mode with * that lies below the lowest calculated one may be the interpolation's own error. Here the interpolation may well make the lowest modes too soft.", "The remaining notes are on the crystal's structure and ground state.", "The crystal's relaxation moved far from the starting structure.", "Another structure of this formula, one from Alexandria in space group P1 too but with its atoms arranged differently, lies 28 meV per atom below the crystal."]}, "run_times": {"this_property": ["Our DFT code, r²SCAN+rVV10 single point, 51 runs (8 atoms, 144 k-points): 19 to 38 s each on 4 vCPUs (Intel Xeon), summing to 23 min.", "Our DFT code, r²SCAN+rVV10 single point, 175 runs (16 atoms, 72 k-points): 9 to 48 s each on 16 vCPUs, summing to 51 min.", "Our DFT code, r²SCAN DFPT permittivity and Born charges with their ground state (8 atoms, 96 k-points, further k-points of its own for the field's response): 24 s on 16 vCPUs (Intel Xeon).", "phonopy, phonon spectrum and thermal properties from given force constants (8 atoms): 2 s on 4 vCPUs (AMD EPYC).", "phonopy, phonon density of states from given force constants (8 atoms): 2 s on 4 vCPUs (AMD EPYC).", "phonopy, phonon dispersion from given force constants (8 atoms): 1 s on 4 vCPUs (Intel Xeon).", "Together these used 15 vCPU-hours."]}}